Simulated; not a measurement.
{"formula": "BiAsSe3", "space_group": "P2_1/m", "property": "infrared spectrum", "method": {"name": "r²SCAN+rVV10, from the harmonic vibrations at Γ and the Born charges, with the response to a field in r²SCAN", "program": "dft", "known_error": "In our tests of r²SCAN on 200 measured infrared and Raman lines of 41 crystals, half of the frequencies were within 1.6% and nine in ten within 7%, soft ones worst, but no intensity was compared with a measurement."}, "notes": ["By symmetry, the optical modes are 10Ag + 5Bg, seen in Raman spectra alone; and 4Au + 8Bu, seen in infrared spectra alone.", "Only a few kinds of bond are examined in naming a mode's motion, so it may also stretch others.", "The lines are at their harmonic, transverse frequencies, and a negative one is imaginary. Stability away from Γ wasn't calculated. Intensities are areas, averaged over directions and for a mole of the formula as it's written. A relative one has the largest as 100, and is null where symmetry forbids the line. Brackets give the direction of the field that is absorbed. Only the main shares of the kinetic energy are given.", "The remaining notes are on the crystal's structure and ground state.", "The ground state's two gaps alone don't show whether spin–orbit coupling has inverted the bands.", "Without spin–orbit coupling, the gap in r²SCAN+rVV10 of a compound of Pb, Bi or Po can be far wider than the real one, as it is in PbTe and Bi₂Te₃.", "With spin–orbit coupling a gap in r²SCAN+rVV10 is usually too narrow, unless the bands are inverted, so it needn't be nearer the real one than the gap without."], "caution": "Some of these results are doubtful; see the notes after them.", "structure": {"cell": {"a": 6.305, "b": 3.93, "c": 10.842, "beta": 96.2}, "sites": [["Bi", "2e", 0.1861, 0.25, 0.1335], ["As", "2e", 0.2596, 0.25, 0.4812], ["Se", "2e", 0.577, 0.25, 0.3692], ["Se", "2e", 0.7568, 0.25, 0.055], ["Se", "2e", 0.9303, 0.25, 0.6738]], "relaxed_in": "r²SCAN+rVV10", "starting_structure": "a calculated one from the Alexandria database"}, "values": {"infrared_active_lines": 12, "strongest_line_cm-1": null, "as_calculated_for_the_unstable_structure": {"strongest_line_cm-1": null, "its_intensity_km_per_mol": null, "total_intensity_km_per_mol": 3362, "highest_polar_longitudinal_frequency_cm-1": 252, "lines": [{"frequency_cm-1": -70, "symmetry": "Au (∥ b)", "relative_intensity": 100, "raman_active": false, "kinetic_energy": "As 68%, Se 32%", "motion": "stretches As–Se"}, {"frequency_cm-1": -16, "symmetry": "Bg", "relative_intensity": null, "raman_active": true, "kinetic_energy": "As 63%, Bi 21%, Se 16%", "motion": "stretches As–Se"}, {"frequency_cm-1": 34, "symmetry": "Ag", "relative_intensity": null, "raman_active": true, "kinetic_energy": "Bi 67%, Se 25%"}, {"frequency_cm-1": 39, "symmetry": "Bu (⊥ b)", "relative_intensity": 6, "raman_active": false, "kinetic_energy": "Se 48%, Bi 37%, As 15%"}, {"frequency_cm-1": 43, "symmetry": "Au (∥ b)", "relative_intensity": 13, "raman_active": false, "kinetic_energy": "Bi 47%, Se 42%"}, {"frequency_cm-1": 49, "symmetry": "Bg", "relative_intensity": null, "raman_active": true, "kinetic_energy": "Bi 69%, Se 20%"}, {"frequency_cm-1": 53, "symmetry": "Bu (⊥ b)", "relative_intensity": 26, "raman_active": false, "kinetic_energy": "Se 42%, Bi 37%, As 21%"}, {"frequency_cm-1": 77, "symmetry": "Ag", "relative_intensity": null, "raman_active": true, "kinetic_energy": "Bi 48%, Se 31%, As 21%"}, {"frequency_cm-1": 91, "symmetry": "Bg", "relative_intensity": null, "raman_active": true, "kinetic_energy": "Se 70%, As 26%"}, {"frequency_cm-1": 91, "symmetry": "Ag", "relative_intensity": null, "raman_active": true, "kinetic_energy": "Se 42%, As 36%, Bi 23%"}, {"frequency_cm-1": 106, "symmetry": "Ag", "relative_intensity": null, "raman_active": true, "kinetic_energy": "Se 82%, As 16%"}, {"frequency_cm-1": 110, "symmetry": "Au (∥ b)", "relative_intensity": 0, "raman_active": false, "kinetic_energy": "Se 85%"}, {"frequency_cm-1": 117, "symmetry": "Bg", "relative_intensity": null, "raman_active": true, "kinetic_energy": "Se 94%"}, {"frequency_cm-1": 119, "symmetry": "Bu (⊥ b)", "relative_intensity": 19, "raman_active": false, "kinetic_energy": "Se 76%, As 23%"}, {"frequency_cm-1": 121, "symmetry": "Ag", "relative_intensity": null, "raman_active": true, "kinetic_energy": "Se 71%, Bi 21%"}, {"frequency_cm-1": 127, "symmetry": "Bu (⊥ b)", "relative_intensity": 4, "raman_active": false, "kinetic_energy": "Se 87%"}, {"frequency_cm-1": 138, "symmetry": "Au (∥ b)", "relative_intensity": 0, "raman_active": false, "kinetic_energy": "Se 95%"}, {"frequency_cm-1": 141, "symmetry": "Ag", "relative_intensity": null, "raman_active": true, "kinetic_energy": "Se 88%"}, {"frequency_cm-1": 142, "symmetry": "Bg", "relative_intensity": null, "raman_active": true, "kinetic_energy": "Se 100%"}, {"frequency_cm-1": 157, "symmetry": "Bu (⊥ b)", "relative_intensity": 3, "raman_active": false, "kinetic_energy": "Se 92%"}, {"frequency_cm-1": 161, "symmetry": "Ag", "relative_intensity": null, "raman_active": true, "kinetic_energy": "Se 86%"}, {"frequency_cm-1": 167, "symmetry": "Bu (⊥ b)", "relative_intensity": 4, "raman_active": false, "kinetic_energy": "Se 71%, Bi 29%"}, {"frequency_cm-1": 169, "symmetry": "Ag", "relative_intensity": null, "raman_active": true, "kinetic_energy": "Se 53%, As 41%", "motion": "stretches As–Se"}, {"frequency_cm-1": 178, "symmetry": "Ag", "relative_intensity": null, "raman_active": true, "kinetic_energy": "Se 80%, Bi 19%"}, {"frequency_cm-1": 195, "symmetry": "Bu (⊥ b)", "relative_intensity": 9, "raman_active": false, "kinetic_energy": "Se 56%, As 40%", "motion": "stretches As–Se"}, {"frequency_cm-1": 233, "symmetry": "Ag", "relative_intensity": null, "raman_active": true, "kinetic_energy": "As 58%, Se 42%", "motion": "stretches As–Se"}, {"frequency_cm-1": 246, "symmetry": "Bu (⊥ b)", "relative_intensity": 4, "raman_active": false, "kinetic_energy": "As 61%, Se 37%", "motion": "stretches As–Se"}]}}, "ground_state": {"method": "r²SCAN+rVV10", "program": "dft", "energy_above_hull_meV_per_atom": 66, "magnetic_order": "none"}, "notes_on_the_results": {"notes": ["The mode at 70i cm⁻¹ would give the strongest line if its frequency were real. No line or strength counts as a value, since the structure is unstable.", "The Born charges, as means over directions and each element's atoms, are 5.41 for Bi, 4.90 for As and −3.44 for Se. A line's dipole needn't follow from the mean Born charges, since their principal values run from 1.90 to 8.12 for Bi, from 2.05 to 8.28 for As and from −7.08 to −1.29 for Se.", "An imaginary frequency means that in r²SCAN+rVV10 the crystal would distort along that vibration. Moving the atoms along the vibration at 70i cm⁻¹ would lower the space group to P2_1.", "Spin–orbit coupling more than halves the gap in r²SCAN+rVV10, so these values, which leave it out, may be far off."]}, "run_times": {"this_property": ["r²SCAN+rVV10 finite-difference Γ-point phonons with their ground state (10 atoms, 80 k-points): 45 s on 16 vCPUs (AMD EPYC).", "r²SCAN DFPT permittivity and Born charges with their ground state (10 atoms, 80 k-points, 576-point k-mesh for the density and further k-points of its own for the field's response): 3.6 min on 16 vCPUs (AMD EPYC).", "Together these used 69 vCPU-minutes."]}}